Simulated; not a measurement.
{"step": "Al(CH3)3* → Al(CH3)2* + CH3*", "covered_by": "hfac*, 2 in the cell, or 1.3 a nm²", "abbreviations": {"hfac": "hexafluoroacetylacetonate, C5HO2F6"}, "face": "Ru(0001)", "about": "Part of a network of reactions for the thermal atomic layer deposition of Ru on itself. The slab was cut from the crystal at rev-vdW-DF2's lattice (a = 2.711, c = 4.276 Å), and is 6.4 Å thick, with its lowest 50% of atoms held. In rev-vdW-DF2's tests of this slab with Cl, CO and an adatom, a finer k-mesh than the energies' moved an energy of adsorption by up to 0.01 eV (0.5%), a wider cell (where the site was the same) by 0.01 eV (0.6%), and more held layers by 0.07 eV (3.3%), where the percentages are of those energies' mean size.", "method": "Plane-wave PAW DFT in our DFT code. rev-vdW-DF2 made the structures and vibrations, from starts that learned potentials proposed, and r²SCAN+rVV10, optB88-vdW and RPBE are single points on those structures. optB88-vdW is close kin to rev-vdW-DF2, so their agreement shows little. RPBE has no dispersion, so it binds large fragments too weakly, to the slab and to each other. A star marks what is adsorbed. Energies are electronic, with no zero-point energy unless they say so. PET-MAD ran with D3 dispersion. The slab is Ru100, with its lowest 50 atoms held, in a cell of 1.59 nm² by 25 Å, with a dipole correction. Its k-mesh is 2×2 shifted for structures and 3×3 shifted for energies, which are extrapolated from a Gaussian smearing of 0.2 eV. Each energy had a search for lower electronic states. rev-vdW-DF2's also tested for a magnet, and the other methods have spin only where it found one. In a bond or a structure the slab's atoms are marked (s) and the layer's (l), and z is from the slab's highest atom under the layer alone. Atoms count as bonded within 1.22 times the sum of their covalent radii plus 0.1 Å, and hollows of different stacking aren't told apart. Wavenumbers are with the slab held still, so by the reduced mass the stretch of a bond to one of its atoms is too low, by up to about half where that atom is much the lighter. The layer is held still too, so the stretch of a heavy atom's bond to one of its light atoms can be several times too low. The layer's copies are spectators, and whatever the equation names is added to them. Every structure has that same count, which stay whole on the slab but are arranged anew, and its energy is taken against the layer alone, as its own search arranged it, which needn't be the lowest way. What is added can squeeze the spectators into the rest of a small cell, which can cost more than on a wide face at this coverage. Only a metal atom that is added, bare or in a complex, may bond to spectators, and not if one of its ligands is their like. Any other bond to one counts as another species, and so as another step. Whether such a layer would form, or last at a process's temperature, isn't tested here. Each reactant and product is at its lowest found, in a cell of its own with the whole layer. But Al(CH3)3* was sought by landing the free molecule, so a lower form may lie behind a barrier. A path may pass through such a form, and the values still count from the given one.", "the_layer_alone_in_rev-vdW-DF2": {"copies_by_their_bonds": {"C to 1 Ru (×2); C to 2 Ru; O to 2 Ru (×2)": 2}}, "search": "The learned potential PET-MAD began 18 scans and 40 guesses with the bonds half made, tried tops in 64 further arrangements of the spectators, and refined the lowest. DFT tried 4 of its lowest paths, and a lower one may exist. Moves between sites, of the spectators too, are taken to be faster than the step.", "known_errors": ["Against 15 barriers of small molecules on Ru, Rh, Ir and NiAl, derived from measurements (three are those of functionals that match molecular beams, one of them RPBE), the mean absolute error was 0.41 eV (46% of the mean size) in rev-vdW-DF2, 0.50 (55%) in r²SCAN+rVV10, 0.35 (39%) in optB88-vdW and 0.16 (18%) in RPBE. On average rev-vdW-DF2 put the 7 from the gas 0.56 eV (77%) too low, the 5 splittings on the surface 0.29 eV (31%) too low and the 3 recombinations 0.28 eV (22%) too high. In rev-vdW-DF2, 29 differences between them of over 0.2 eV (0.87 on average) were 58% off, and 86% had the right sign. So rev-vdW-DF2 missed our pass mark (0.2 eV and 25%, with differences under 50% off and 85% right in sign). RPBE met it. Trends between faces are barely tested. No measured case had a halogen, a precursor or a large ligand, or was on Mo or a silicide.", "In all 26 whole reactions that were checked against tabulated enthalpies (of metal halides, carbonyls and RuO₄), all four methods put the way from the gaseous precursor to the film too far uphill, by a mean 1.6 to 1.9 eV a molecule (47% to 57% of the mean size). Their spread doesn't show this error, and how it's shared among the steps is unknown.", "That check is of clean faces. Among spectators only two values were checked, water's binding among O on Ru and CO's barrier to burning among O on Rh (with 0.44 of a layer, against the measured 0.5), and the mean absolute error was 0.18 eV (20% of the mean size) in rev-vdW-DF2, 0.33 (37%) in r²SCAN+rVV10, 0.18 (21%) in optB88-vdW and 0.27 (30%) in RPBE. These are too few for a pass.", "A lower arrangement may exist. A fragment that is no step's reactant has seldom had such a start.", "Of 161 random states and tops on covered faces, a search twice as long from another seed found one lower by over 0.1 eV for 29 (18%), by 1.12 eV at most, and only a higher one for 25. It found one for 1 of the 2 that had none.", "In 14 random cases with no spin in the narrower cells, VASP's r²SCAN+rVV10 gave the saddles' heights over their two ends within 0.008 eV of this program's on average (1.0% of their mean size), and 0.04 eV at worst."], "outcome": "On the lowest proposed path DFT found no saddle, and its start relaxed straight to the products. The top is no stationary point: DFT relaxed it with its reacting coordinates held where PET-MAD's path was highest, and with springs on any other bond within the adsorbate that was about to part.", "in_rev-vdW-DF2": {"apart": {"Al(CH3)3*": "Al to 3 Ru; C to 1 Ru (×2)", "CH3*": "C to 3 Ru"}, "along_the_path": {"top": {"eV_against_the_top_on_the_structures_mesh": 0.0, "parting_Al1–C10_Å": 3.1, "bonded": "Al to 3 Ru; C to 1 Ru; C to 2 Ru; H to 1 Ru"}, "after": {"eV_against_the_top_on_the_structures_mesh": -0.32, "parting_Al1–C10_Å": 3.31, "bonded": "Al to 3 Ru; C to 3 Ru (×2); H to 1 Ru (×3)"}}, "at_the_top": {"bonds_to_the_slab_Å": {"Al1–Ru(s)": [2.51, 2.51, 2.59], "C6–Ru(s)": [2.18], "C10–Ru(s)": [2.18, 2.35], "H12–Ru(s)": [1.94]}, "own_bonds_Å": {"Al1–C2": 1.96, "Al1–C6": 2.42, "C10–H12": 1.16}, "bader_charge_e": 0.64, "bader_charges_e": {"Al1": 1.92, "C2": -0.73, "C6": -0.4, "C10": -0.34}, "work_function_eV": {"the_layer_alone": 5.59, "with_it": 5.28}, "wavenumbers_cm-1": "61i 35i 76 84 134 137 159 165 234 255 294 369 407 427 571 630 646 658 670 698 732 1178 1191 1260 1310 1321 1387 1393 1398 1442 2326 2514 2695 2908 2917 2936 2976 3011 3021", "to_the_nearest_spectators_Å": ["H8–F(l) 2.39", "H7–F(l) 2.50"], "structure_Å": "Al1 0.00 0.00 1.88; C2 -0.35 0.08 3.80; H3 -0.47 -0.95 4.18; H4 0.45 0.56 4.38; H5 -1.29 0.61 3.99; C6 2.31 -0.73 1.96; H7 2.06 -1.64 2.54; H8 2.22 0.14 2.64; H9 3.44 -0.80 1.87; C10 0.25 3.08 1.69; H11 0.51 2.48 2.58; H12 1.10 3.87 1.79; H13 -0.67 3.65 2.00; Ru(s) 1.46 -0.69 -0.04; Ru(s) 0.06 1.76 -0.03; Ru(s) -1.36 -0.70 -0.11; Ru(s) 1.44 4.00 -0.12; F(l) 3.39 2.23 2.74; F(l) 3.86 -3.26 3.14"}}, "notes": ["On the clean face's lowest proposed path DFT found no saddle, as it only falls towards the products, so there is no top to compare.", "Past the top further bonds part, to give Al(CH3)* + 2 CH3*, so the path doesn't end at the equation's products.", "Where a top lies below the reactants or the products, the barrier is only the rise to the higher of those."], "doubts": ["The barrier to getting through the layer from the gas has no estimate here, and may be what limits this step.", "Some of these results are doubtful; see the notes after them."], "notes_on_the_results": {"doubts": ["In rev-vdW-DF2 1 of 5 starts of Al(CH3)3* didn't stay as they were. The lowest of those became Al(CH3)* + 2 CH3*, 0.57 eV below the given state, which may be short-lived."]}, "run_times": ["a search for a fragment's layers with the learned potential PET-MAD (212 atoms): 6,185 s on 16 vCPUs (AMD EPYC).", "anneals by molecular dynamics, and relaxations with a learned potential, and not DFT (128 atoms): 89 s on one shared H100.", "relaxations with a learned potential, and not DFT (128 atoms): 2 s on one shared H100.", "rev-vdW-DF2 relaxation of a slab in our DFT code, 4 runs (128 atoms): 179 to 399 s each on 16 vCPUs (AMD EPYC, Intel Xeon).", "a run of our DFT code that needed more memory (128 atoms): 363 s on 16 vCPUs (AMD EPYC).", "rev-vdW-DF2 single point on a slab in our DFT code, with a search for lower electronic states (128 atoms): 447 s on 32 vCPUs (AMD EPYC).", "a search for a fragment's poses with the learned potential PET-MAD (113 atoms): 1,029 s on 16 vCPUs (AMD EPYC).", "a search for a step's saddles with the learned potential PET-MAD, 2 runs (113 to 141 atoms): 1,940 to 2,402 s each on 16 vCPUs (AMD EPYC).", "a search for a fragment's poses among spectators with the learned potential PET-MAD (141 atoms): 1,384 s on 16 vCPUs (AMD EPYC).", "rev-vdW-DF2 search for a saddle and its ends in our DFT code, with the learned potential PET-MAD choosing the steps (141 atoms): 6,719 s on 16 vCPUs (Intel Xeon).", "rev-vdW-DF2 single point on a slab in our DFT code, with a search for lower electronic states, 3 runs (128 to 141 atoms): 69 to 1,361 s each on 16 vCPUs (AMD EPYC).", "r²SCAN+rVV10 single point on a slab in our DFT code, with a search for lower electronic states, 2 runs (128 to 141 atoms): 574 to 662 s each on 16 vCPUs (Intel Xeon).", "optB88-vdW single point on a slab in our DFT code, with a search for lower electronic states, 2 runs (128 to 141 atoms): 141 to 168 s each on 16 vCPUs (AMD EPYC).", "RPBE single point on a slab in our DFT code, with a search for lower electronic states, 2 runs (128 to 141 atoms): 92 to 119 s each on 16 vCPUs (AMD EPYC).", "rev-vdW-DF2 force constants of an adsorbate by finite differences in our DFT code, 3 runs (141 atoms): 1,064 to 1,267 s each on 16 vCPUs (AMD EPYC, Intel Xeon)."]}